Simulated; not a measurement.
{"formula": "LiCrAl6", "space_group": "P4/mmm", "property": "magnetic ground state among collinear orders", "method": {"name": "r²SCAN", "program": "dft", "known_error": "On metals of V to Ni other than oxides and halides in our tests, it told rightly whether a magnet has a net moment or is an antiferromagnet in 82 of 96, made strong magnets' net moments 14% too large on average, and gave moments to 13 of 22 that have no magnetic order. Its competing phases and elements may have used any of our builds. Put on one zero, their energies agreed within 0.13 meV per atom in nine of ten, but about one magnetic run in fifty ended in another state."}, "notes": ["The moments are spins alone, and a site's is that within a sphere whose radius is about 0.4 of its atom's shortest bond.", "r²SCAN puts the magnetic metals Cr, Fe and Co too low in energy beside many of their compounds, so one that has been made can seem unstable, most of all where that element is among its competing phases.", "Plain r²SCAN's moments in the antiferromagnetic metals that we tested were about right where the measured ones are large, but 1 to 2 μB too high where those are about 2 μB or less. Plain r²SCAN also gives moments, small or large, to many metals that have no magnetic order."], "caution": "Some of these results are doubtful; see the notes after them.", "structure": {"cell": {"a": 5.598, "c": 3.888}, "sites": [["Li", "1a", 0, 0, 0], ["Cr", "1c", 0.5, 0.5, 0], ["Al", "2f", 0, 0.5, 0], ["Al", "4k", 0.2521, 0.2521, 0.5]], "relaxed_in": "r²SCAN", "starting_structure": "a calculated one from the Alexandria database"}, "values": {"magnetic_order": "antiferromagnetic", "kind_of_order_is_decided_in_this_method": true, "net_moment_μB_per_formula_unit": 0.0, "site_moments_μB": {"Li": [0.05, -0.05], "Cr": [2.8, -2.8]}, "list_of_orders": [{"order": "the ground state's order (spins opposed in all of the Cr–Cr pairs at 3.91 Å and none at 5.55 Å)", "energy_meV_per_magnetic_atom": -96}, {"order": "spins opposed in none of the Cr–Cr pairs at 3.91 Å and all at 5.55 Å", "energy_meV_per_magnetic_atom": -91}, {"order": "spins opposed in none of the Cr–Cr pairs at 3.91 Å and half at 5.55 Å", "energy_meV_per_magnetic_atom": -4.8}, {"order": "parallel spins", "energy_meV_per_magnetic_atom": 0}]}, "ground_state": {"method": "r²SCAN", "program": "dft", "energy_above_hull_meV_per_atom": 10}, "notes_on_the_results": {"notes": ["By their coarse meshes of k-points, the list's energies can be several meV off.", "Spins are opposed in all of the Cr–Cr pairs at 3.89 Å and in none at 5.60 Å. The spins form alternating (001) layers, 3.9 Å apart.", "This is the lowest state found from seven collinear starts. The list's distances and energies, per Cr, are from rougher runs with fewer k-points, on the structure relaxed from parallel spins. With the two compared states relaxed and with the full k-points, this state lies 114 meV per Cr below parallel spins. The list leaves out further states, from +67 up.", "By our own fit to the orders' energies, the couplings compete. So a non-collinear order, which this search leaves out, may be lower."]}}